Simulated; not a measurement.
{"formula": "Co2Ni5Ir", "space_group": "Immm", "property": "Mössbauer parameters", "of": {"nucleus": "193Ir"}, "method": {"name": "r²SCAN", "program": "dft", "known_error": "These runs use the DFT code's usual PAW data, as the ground state did."}, "notes": ["The hyperfine field rests on the calculated magnetic order, leaves out its orbital and dipolar parts, which can be as large, and isn't given as a value. It has hardly been tested at this nucleus, and may be several times off.", "Spin–orbit coupling is left out, which can move the gradients at and beside Ir. In our tests it moved some heavy elements' by next to nothing, and Bi's in Bi₂Se₃ by over half.", "The gradients are those of the magnetic state, whose order, uneven filling of the orbitals or slight distortion can give a site a gradient or an asymmetry that the structure's symmetry forbids.", "Where the asymmetry is near 1, the signs and Vzz's axis say little.", "The remaining notes are on the crystal's structure and ground state.", "r²SCAN puts the magnetic metals Cr, Fe and Co too low in energy beside many of their compounds, so one that has been made can seem unstable, most of all where that element is among its competing phases.", "r²SCAN can give a metal moments that are too large, or that the real one lacks, and can choose the wrong order."], "values": {"sites": {"Ir": {"isomer_shift_mm_per_s": 0.67, "quadrupole_splitting_mm_per_s": 1.84, "Vzz_1e21_V_per_m2": 10.4, "asymmetry": 0.99, "contact_hyperfine_field_T": null}}}, "structure": {"cell": {"a": 2.492, "b": 7.691, "c": 9.347}, "sites": [["Co", "4i", 0, 0, 0.2542], ["Ni", "2a", 0, 0, 0], ["Ni", "8l", 0, 0.27, 0.3706], ["Ir", "2d", 0.5, 0, 0.5]], "relaxed_in": "r²SCAN", "starting_structure": "a calculated one from the Alexandria database"}, "ground_state": {"method": "r²SCAN", "program": "dft", "energy_above_hull_meV_per_atom": 92, "magnetic_order": "ferromagnetic"}, "notes_on_the_results": {"notes": ["The parameters are for atoms at rest. Velocities are for the γ ray of 73 keV. The splitting has the sign of eQVzz, for the ground level's tabulated quadrupole moment Q of +751 mb (Stone, IAEA, INDC(NDS)-0833, 2021).", "At Ir, a coarser mesh of k-points changes the quadrupole splitting by 0.17 mm/s.", "At Ir the asymmetry is so near 1 that the quadrupole splitting and Vzz have no sign.", "At Ir the calculation gives a contact hyperfine field of −47.2 T, counted as positive along the crystal's net spin moment.", "By Löwdin's projections in the DFT code, Ir's d orbitals hold 8.06 electrons, and dxy + dx²−y² − (dxz + dyz)/2 − dz² is −0.10, with z along the axis of Vzz. These counts move charge from anions to cations, so they compare only between sites with like neighbours, and to about 0.03 electron. A positive imbalance makes Vzz more positive, but uneven p orbitals, which aren't counted, often outweigh it.", "The isomer shift is against Ir metal, from the density at the nucleus by a straight line that is fitted to the measured shifts of 7 sites. So few sites make the known error itself unsure, and five of them are complex ions, which we calculated in salts of our own choice."]}, "run_times": {"this_property": ["r²SCAN single point with electric field gradients (8 atoms, 4,608 k-points, spin-polarised): 2.5 min on 16 vCPUs (Intel Xeon).", "r²SCAN single point with electric field gradients on a coarser k-mesh as a check (8 atoms, 2,187 k-points, spin-polarised): 90 s on 16 vCPUs (Intel Xeon).", "r²SCAN single point (8 atoms, 1,029 k-points, spin-polarised): 69 s on 16 vCPUs (Intel Xeon).", "Together these used 82 vCPU-minutes."]}}